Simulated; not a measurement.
{"formula": "CsTmBeSe3", "space_group": "P2_1/m", "property": "effective masses", "method": {"name": "r²SCAN+rVV10 without spin–orbit coupling or phonons, as the bare bands' conductivity masses, averaged over each edge's carriers at 300 K", "program": "Our DFT code and BoltzTraP2 26.3.1", "known_error": "We have no test with 4f electrons in the core, and in our tests against HSE06 with spin–orbit coupling, r²SCAN's mean masses were 8% off for the electrons of 12 semiconductors and 13% off for the holes of nine, which were mostly too light."}, "notes": ["A carrier's mass is the harmonic mean over directions.", "The distance to the next band is the least at one k-point, among the states within 0.1 eV of the edge.", "Real 4f levels, which are left out, can lie within the gap, and then take the place of a band edge.", "Values are capped at 50 mₑ. A heavier mass is only rough, and the interpolation's noise can make it far too light.", "The remaining notes are on the crystal's structure and ground state.", "Tm is calculated as trivalent, with its 4f electrons held in the core, so their moment and levels are left out. Its PAW file is pslibrary's, regenerated with an added f projector that was set by agreement with VASP.", "Tm's empty 4f level may really lie below the conduction band, and narrow the gap.", "The gap in r²SCAN+rVV10 is usually too narrow, unless a real 4f level lies inside it."], "values": {"electron_mass_mₑ": 0.54, "electron_masses_by_direction_mₑ": {"along b": 0.25, "at 5° from a": 0.95, "at 5° from the normal to the ab plane": 2.1}, "electron_density_of_states_mass_mₑ": 0.75, "effective_density_of_conduction_states_at_300_K_per_cm3": 1.6e+19, "conduction_bottom_at": "Γ", "distance_to_the_next_conduction_band_eV": 0.36, "hole_mass_mₑ": 0.74, "hole_masses_by_direction_mₑ": {"along b": 0.26, "along a": 4.1, "normal to the ab plane": "over 50"}, "hole_density_of_states_mass_mₑ": 2.0, "effective_density_of_valence_states_at_300_K_per_cm3": 7.3e+19, "valence_top_at": "Γ", "distance_to_the_next_valence_band_eV": 0.13}, "structure": {"cell": {"a": 9.733, "b": 3.969, "c": 9.712, "beta": 113.07}, "sites": [["Cs", "2e", 0.2173, 0.25, 0.2471], ["Tm", "2e", 0.6698, 0.25, 0.1406], ["Be", "2e", 0.077, 0.25, 0.608], ["Se", "2e", 0.1223, 0.25, 0.8483], ["Se", "2e", 0.5191, 0.25, 0.8323], ["Se", "2e", 0.8313, 0.25, 0.4607]], "relaxed_in": "r²SCAN+rVV10", "starting_structure": "a calculated one from the Alexandria database"}, "ground_state": {"method": "r²SCAN+rVV10", "program": "our DFT code", "energy_above_hull_meV_per_atom": 26, "magnetic_order_without_4f_moments": "none"}, "notes_on_the_results": {"notes": ["Holes, whose edge lies at Γ: 0.26 mₑ along b, 4.14 along a and 57 normal to the ab plane, with a harmonic mean of 0.74. Their density-of-states mass, with all bands and valleys, is 2.03 mₑ. At the edge's own wavevector, the next band lies 0.19 eV lower. Among the states within 0.1 eV of the edge, that vertical distance falls to about 0.13 eV."]}, "run_times": {"this_property": ["Our DFT code, r²SCAN+rVV10 single point with band energies, 6 runs (12 atoms, 32 k-points): from 6 s (bands at 46 k-points) to 26 s (bands at 320 k-points) on 16 vCPUs, summing to 86 s.", "BoltzTraP2, band interpolation and Boltzmann transport (12 atoms, 5 bands, 714 irreducible k-points): 18 s on 4 vCPUs (Intel Xeon).", "Together these used 24 vCPU-minutes."]}}